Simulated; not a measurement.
{"formula": "Sc6SbP2S3", "space_group": "C2/m", "property": "Bader charges", "method": {"name": "r²SCAN, with Bader's analysis of the density", "program": "our DFT code", "known_error": "In our tests on over 100 crystals, our DFT code's and VASP's mean charges of an element differed by 0.01 e in the median, and by about 0.3 e at most, in perchlorates, where our DFT code's match a calculation with all the electrons."}, "notes": ["Sites are numbered by element in the order of the structure's list, and are given only where an element's atoms differ by 0.05 e or more.", "A Bader charge is not an oxidation state: in a salt it's usually smaller, and in an alloy it also counts how the atoms share the space.", "Our own script averages the atoms' charges, and gives any maximum of the density on a bond between two like atoms of a non-metal or metalloid to those atoms.", "Electrons between the atoms, as in an electride, count as an atom's unless the density has a maximum there.", "The values leave out spin–orbit coupling."], "values": {"mean_charges_e": {"Sc": 1.66, "Sb": -1.53, "P": -1.9, "S": -1.54}, "charges_of_unlike_sites_e": {"S1": -1.58, "S2": -1.52}, "mean_basin_volumes_Å3": {"Sc": 11.0, "Sb": 33.1, "P": 27.5, "S": 26.2}}, "structure": {"cell": {"a": 16.542, "b": 3.78, "c": 7.637, "beta": 103.09}, "sites": [["Sc", "4i", 0.1708, 0, 0.5784], ["Sc", "4i", 0.175, 0, 0.1014], ["Sc", "4i", 0.4957, 0, 0.7264], ["Sb", "2a", 0, 0, 0], ["P", "4i", 0.3324, 0, 0.6638], ["S", "2c", 0, 0, 0.5], ["S", "4i", 0.3352, 0, 0.1668]], "relaxed_in": "r²SCAN", "starting_structure": "a calculated one from the Alexandria database"}, "ground_state": {"method": "r²SCAN", "program": "our DFT code", "energy_above_hull_meV_per_atom": 52, "magnetic_order": "none"}, "run_times": {"this_property": ["Our DFT code, r²SCAN single point with Bader charges (12 atoms, 450 k-points): 14 s on 16 vCPUs (AMD EPYC)."]}}